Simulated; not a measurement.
{"series": "Pd on As's site in different crystals", "what_changes": "the host, in order of its band gap", "about": "These values are gathered from the members' own records, and the series may have further members that aren't given here. A pair of members is compared in the methods that have both. The methods disagree on it if two put it in opposite orders, each by more than any stated margin, and it's otherwise too close to tell if one is within that margin. Signs are counted likewise. A percentage is null where the mean size is within the margin. Agreement between methods doesn't show that they're right.", "quantities": [{"quantity": "the donor level, at which it stops being positive, in eV below the conduction-band bottom", "methods_and_checks": ["Each member is one guest atom in a supercell at one k-point, corrected for the cell's size, and usually by a larger cell in r²SCAN, which in narrow gaps has four. With VASP its structures were searched for in PBEsol and relaxed in r²SCAN, with rVV10 where that is named. The hybrids HSE06 and DD-RSH-CAM, in our DFT code, start mainly from those and from each other's, and r²SCAN's levels are set against HSE06's band edges, so the three aren't independent. Spin–orbit coupling is left out. Where an element has several sites, members may be on different ones. A value that isn't settled is left out, and the members' own records have further doubts. On 104 measured levels r²SCAN was 14% of the gap off on average, which passed our mark. It missed on 3d metals on a site and in Ge. On 105 measured levels HSE06 was 13% of the gap off on average, which passed our mark. It missed on 3d metals on a site, on interstitials and in Ge. On 98 measured levels DD-RSH-CAM was 16% of the gap off on average, which passed our mark. It missed on 3d metals on a site, on interstitials, in Ge, on single acceptors, on interstitial hydrogen and on 3d metals. The tests of the method as it's run here weren't blind: the calculation, and our rules for which values count, were refined after results on those cases had been seen, though nothing was fitted to them. In earlier blind tests against measurement, all three passed our mark on hydrogen and missed it on single donors, and r²SCAN passed it on 3d metals and missed it on single acceptors. A level in the gap is never negative, so the tally of signs says nothing here."], "members": [{"member": "As2Te3 (C2/m)", "note": "It isn't settled in HSE06 and DD-RSH-CAM.", "r²SCAN+rVV10": 0.24}, {"member": "As2Se3 (C2/m)", "note": "It is (+1/−1) in r²SCAN+rVV10 and DD-RSH-CAM. It isn't settled in HSE06.", "r²SCAN+rVV10": 0.67, "DD-RSH-CAM": 0.55}, {"member": "As2Se3 (P2_1/c)", "r²SCAN+rVV10": 1.62, "HSE06": 1.6, "DD-RSH-CAM": 1.64}], "agreement": {"margin": 0.05, "all methods": {"on_each_member's_sign": {"agree": 2, "disagree": 0}, "on_each_pair's_order": {"agree": 1, "disagree": 0}}, "DD-RSH-CAM against r²SCAN+rVV10": {"on_each_member's_sign": {"agree": 2, "disagree": 0}, "on_each_pair's_order": {"agree": 1, "disagree": 0}, "mean_difference": -0.05, "mean_absolute_difference_as_percent_of_the_mean_size": 6.1, "mean_absolute_difference_in_changes_between_members_as_percent_of_their_mean_size": 14.7}}}, {"quantity": "the acceptor level, at which it turns negative, in eV above the valence-band top", "methods_and_checks": ["Each member is one guest atom in a supercell at one k-point, corrected for the cell's size, and usually by a larger cell in r²SCAN, which in narrow gaps has four. With VASP its structures were searched for in PBEsol and relaxed in r²SCAN, with rVV10 where that is named. The hybrids HSE06 and DD-RSH-CAM, in our DFT code, start mainly from those and from each other's, and r²SCAN's levels are set against HSE06's band edges, so the three aren't independent. Spin–orbit coupling is left out. Where an element has several sites, members may be on different ones. A value that isn't settled is left out, and the members' own records have further doubts. On 104 measured levels r²SCAN was 14% of the gap off on average, which passed our mark. It missed on 3d metals on a site and in Ge. On 105 measured levels HSE06 was 13% of the gap off on average, which passed our mark. It missed on 3d metals on a site, on interstitials and in Ge. On 98 measured levels DD-RSH-CAM was 16% of the gap off on average, which passed our mark. It missed on 3d metals on a site, on interstitials, in Ge, on single acceptors, on interstitial hydrogen and on 3d metals. The tests of the method as it's run here weren't blind: the calculation, and our rules for which values count, were refined after results on those cases had been seen, though nothing was fitted to them. In earlier blind tests against measurement, all three passed our mark on hydrogen and missed it on single donors, and r²SCAN passed it on 3d metals and missed it on single acceptors. A level in the gap is never negative, so the tally of signs says nothing here."], "members": [{"member": "As2Te3 (C2/m)", "note": "None is counted, though there may be one, in r²SCAN+rVV10. It isn't settled in HSE06 and DD-RSH-CAM."}, {"member": "As2Se3 (C2/m)", "note": "It is (+1/−1) in r²SCAN+rVV10 and DD-RSH-CAM. It isn't settled in HSE06.", "r²SCAN+rVV10": 0.39, "DD-RSH-CAM": 0.39}, {"member": "As2Se3 (P2_1/c)", "r²SCAN+rVV10": 1.06, "HSE06": 1.02, "DD-RSH-CAM": 1.03}], "agreement": {"margin": 0.05, "all methods": {"on_each_member's_sign": {"agree": 2, "disagree": 0}, "on_each_pair's_order": {"agree": 1, "disagree": 0}}, "DD-RSH-CAM against r²SCAN+rVV10": {"on_each_member's_sign": {"agree": 2, "disagree": 0}, "on_each_pair's_order": {"agree": 1, "disagree": 0}, "mean_difference": -0.015, "mean_absolute_difference_as_percent_of_the_mean_size": 2.1, "mean_absolute_difference_in_changes_between_members_as_percent_of_their_mean_size": 4.5}}}, {"quantity": "formation energy from the elements at 0 K, with the Fermi level in mid-gap, in eV", "methods_and_checks": ["The guest comes from its element at 0 K, and any atom that it replaces returns to its own, so no compound limits their chemical potentials. The Fermi level is in the middle of HSE06's gap, and each method has its own lowest charge there. The elements have r²SCAN's structures and magnetic orders in each method, but for weak moments and moves worth under 0.05 eV, and any change that r²SCAN found in a larger supercell is added in each. Unless it's noted otherwise, the r²SCAN and rev-vdW-DF2 values are VASP's, shifted by our DFT code's difference from it on single points in r²SCAN. The HSE06 value comes from the same code and supercells as its levels, with no dispersion forces. The rev-vdW-DF2 value comes from single points in VASP on r²SCAN's structures and spins, at each charge within 0.5 eV of the lowest in r²SCAN. HSE06's and rev-vdW-DF2's formation energies haven't been checked against measurements."], "members": [{"member": "As2Te3 (C2/m)", "r²SCAN+rVV10": -0.52, "rev-vdW-DF2": -0.51}, {"member": "As2Se3 (C2/m)", "r²SCAN+rVV10": 0.33, "rev-vdW-DF2": 0.55}, {"member": "As2Se3 (P2_1/c)", "note": "HSE06's value rests on elemental Pd, and a hybrid is poorly suited to a metal with partly filled d bands.", "r²SCAN+rVV10": 0.9, "HSE06": 0.66, "rev-vdW-DF2": 0.87}], "agreement": {"margin": 0.1, "all methods": {"on_each_member's_sign": {"agree": 3, "disagree": 0}, "on_each_pair's_order": {"agree": 3, "disagree": 0}}, "rev-vdW-DF2 against r²SCAN+rVV10": {"on_each_member's_sign": {"agree": 3, "disagree": 0}, "on_each_pair's_order": {"agree": 3, "disagree": 0}, "mean_difference": 0.0667, "mean_absolute_difference_as_percent_of_the_mean_size": 14.9, "mean_absolute_difference_in_changes_between_members_as_percent_of_their_mean_size": 17.6}}}]}